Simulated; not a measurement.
{"formula": "LaY4Rh5", "space_group": "P4/mmm", "property": "electric field gradients and quadrupole couplings", "method": {"name": "r²SCAN", "program": "dft", "known_error": "In our tests on 74 crystals, 83 quadrupole couplings of various elements lay typically 10% from the measured ones, and within 25% four times in five, though small ones can be far off."}, "notes": ["The gradients are for atoms at rest. Vzz is the tensor's principal value of largest size. A coupling is the size of eQVzz/h, for the isotope's tabulated quadrupole moment Q (Stone, IAEA, INDC(NDS)-0833, 2021). A site's number counts its element's sites in the structure's order."], "values": {"sites": {"La": {"Vzz_1e21_V_per_m2": -10.0, "asymmetry": 0.0, "Vzz_axis": "along c", "isotope": "139La", "quadrupole_coupling_size_MHz": 49.8, "highest_NQR_line_MHz": 10.7}, "Y1": {"Vzz_1e21_V_per_m2": null}, "Y2": {"Vzz_1e21_V_per_m2": -0.88, "asymmetry": 0.0}, "Rh1": {"Vzz_1e21_V_per_m2": null}, "Rh2": {"Vzz_1e21_V_per_m2": 2.87, "asymmetry": 0.0}, "Rh3": {"Vzz_1e21_V_per_m2": 0.59, "asymmetry": 0.0}}}, "structure": {"cell": {"a": 3.423, "c": 17.508}, "sites": [["La", "1a", 0, 0, 0], ["Y", "2g", 0, 0, 0.2054], ["Y", "2g", 0, 0, 0.4019], ["Rh", "1d", 0.5, 0.5, 0.5], ["Rh", "2h", 0.5, 0.5, 0.1103], ["Rh", "2h", 0.5, 0.5, 0.3043]], "relaxed_in": "r²SCAN", "starting_structure": "a calculated one from the Alexandria database"}, "ground_state": {"method": "r²SCAN", "program": "dft", "energy_above_hull_meV_per_atom": 42, "magnetic_order": "none"}, "notes_on_the_results": {"notes": ["In 10²¹ V/m², Vzz comes out as −0.33 (asymmetry 0.00) at Y1 and +0.44 (asymmetry 0.00) at Rh1. That isn't given as a value, since it changes much with the k-points.", "At Y2, Rh2 and Rh3, a coarser mesh of k-points may change the gradient by up to a quarter, or by 0.04 × 10²¹ V/m² where it is small."]}, "run_times": {"this_property": ["r²SCAN single point with electric field gradients (10 atoms, 1,944 k-points): 13 s on 16 vCPUs (AMD EPYC).", "r²SCAN single point with electric field gradients (10 atoms, 900 k-points): 27 s on 4 vCPUs (AMD EPYC).", "Together these used 5.3 vCPU-minutes."]}}